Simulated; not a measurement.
{"formula": "La4Mg7Ge6", "space_group": "C2/m", "property": "magnetic ground state among collinear orders", "method": {"name": "r²SCAN", "program": "dft", "known_error": "On metals with no moment on V to Ni or in an f shell in our tests, it told rightly whether a magnet has a net moment or is an antiferromagnet in 4 of 7, gave moments to 7 of 18 that have no magnetic order, and made weak magnets' moments several times too large. Its competing phases and elements may have used one too. Put on one zero, their energies agreed within 0.13 meV per atom in nine of ten, but about one magnetic run in fifty ended in another state."}, "notes": ["The moments are spins alone, and a site's is that within a sphere whose radius is about 0.4 of its atom's shortest bond.", "A label such as La2 counts that element's sites, in the structure's order.", "The polarisation is averaged over about 0.1 eV."], "caution": "Some of these results are doubtful; see the notes after them.", "values": {"magnetic_order": "ferromagnetic", "kind_of_order_is_decided_in_this_method": false, "net_moment_μB_per_formula_unit": 0.99, "magnetisation_T": 0.028, "site_moments_μB": {"La2": 0.13, "Mg1": 0.03}, "spin_polarisation_at_fermi_level_percent": 26, "list_of_orders": [{"order": "parallel spins", "energy_meV_per_magnetic_atom": 0}, {"order": "no moments", "energy_meV_per_magnetic_atom": 10.8}]}, "structure": {"cell": {"a": 16.903, "b": 4.467, "c": 12.682, "beta": 122.14}, "sites": [["La", "4i", 0.1304, 0, 0.3408], ["La", "4i", 0.2334, 0, 0.1101], ["Mg", "2a", 0, 0, 0], ["Mg", "4i", 0.1877, 0, 0.6559], ["Mg", "4i", 0.4412, 0, 0.1063], ["Mg", "4i", 0.4615, 0, 0.3627], ["Ge", "4i", 0.1043, 0, 0.8074], ["Ge", "4i", 0.352, 0, 0.4713], ["Ge", "4i", 0.3798, 0, 0.8504]], "relaxed_in": "r²SCAN", "starting_structure": "a measured one from the Crystallography Open Database"}, "ground_state": {"method": "r²SCAN", "program": "dft", "energy_above_hull_meV_per_atom": 0}, "notes_on_the_results": {"notes": ["By their coarse meshes of k-points, the list's energies can be several meV off.", "The magnetic order is undecided, since a rougher run with opposed spins, which are slight within the atomic spheres, ended near or below parallel spins and wasn't followed up. The values are for the lowest of the other states. DFT often gives a metal weak moments that the real one lacks, so this one's may not be real.", "No state is clearly lower than this one, of those found from seven collinear starts. The list's distances and energies, per magnetic atom, are from rougher runs with fewer k-points, on the structure relaxed from parallel spins. With the two compared states relaxed and with the full k-points, the best other state lies 11.0 meV per magnetic atom higher. Most of the moment lies outside the spheres of the atoms that count as magnetic, so these energies aren't couplings between those atoms' spins. One rougher run, whose opposed spins are slight within the atomic spheres, ended 2.2 meV per magnetic atom above parallel spins, and isn't counted among the other states. So their lead may be smaller. The atoms that count as magnetic here are half of the La."]}}